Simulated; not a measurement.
{"formula": "Ba2LaAg5S6", "space_group": "C2/m", "property": "point defect", "of": {"defect": "F on S's site", "site": ["S", "4i", 0.414, 0, 0.2574]}, "method": {"name": "r²SCAN supercell at one k-point, searched from several starting structures in PBEsol, corrected for its size, and set against HSE06's band edges", "program": "VASP 6.6.1, with our DFT code for the band edges and the permittivity, and pydefect 0.10.1 for the correction"}, "notes": ["F₂ is taken as no richer than at 1000 K and 1 bar, and all else is at 0 K.", "Only the nearest neighbours are listed, so longer bonds may be left out.", "The remaining notes are on the crystal's structure and ground state.", "r²SCAN puts Cu's and Ag's filled d levels too high, so such a compound's gap is typically 0.6 to 1.1 eV too narrow, and can close."], "caution": "Some of these results are doubtful; see the notes after them.", "structure": {"cell": {"a": 14.033, "b": 4.266, "c": 11.261, "beta": 94.75}, "sites": [["Ag", "2a", 0, 0, 0], ["Ag", "4i", 0.0195, 0, 0.2533], ["Ag", "4i", 0.3563, 0, 0.0358], ["Ba", "4i", 0.251, 0, 0.709], ["La", "2d", 0, 0.5, 0.5], ["S", "4i", 0.1322, 0, 0.4477], ["S", "4i", 0.1581, 0, 0.0996], ["S", "4i", 0.414, 0, 0.2574]], "relaxed_in": "r²SCAN", "starting_structure": "a measured one from the Crystallography Open Database"}, "values": {"host_band_gap_eV": 2.25, "stable_charges": [1, -1], "transition_levels": [{"charges": "+1/-1", "above_valence_band_eV": 1.46, "below_conduction_band_eV": 0.8}], "formation_energy_with_fermi_level_at_valence_band_top_eV": {"+1": 0.35, "0": 2.19, "-1": 3.27}, "formation_energy_with_fermi_level_in_mid_gap_eV": 1.48, "growth_for_these_energies": {"favours_the_defect": "most", "chemical_potentials_from_elements_at_0_K_eV": {"F": -4.03, "S": -0.4}, "in_equilibrium_with": ["elemental Ag", "solid LaSF from the Materials Project", "solid BaAgSF from the Materials Project"]}, "capture_of_a_carrier": {"charge_before": 0, "captures": "electron", "zero_phonon_line_eV": 1.18, "relaxation_energy_eV": 0.45, "mean_phonon_energy_meV": 21, "huang_rhys_factor": 21.5, "classical_barrier_to_nonradiative_capture_eV": 0.29, "emission_peak_if_radiative_eV": 0.73, "emission_width_at_300_K_eV": 0.37}}, "ground_state": {"method": "r²SCAN", "program": "our DFT code", "energy_above_hull_meV_per_atom": 0, "magnetic_order": "none"}, "notes_on_the_results": {"notes": ["Charges from +1 to −1 were calculated, in a supercell of 56 atoms whose images lie 9.5 Å apart. There, at one mean-value k-point, away from Γ, VASP relaxed 16 defect structures with PBEsol, and then, with r²SCAN, the best at each charge that the defect held. A relaxation stops, often at its first step in the second functional, once it is predicted to gain under 4 meV more in the first or 8 meV in the second, and that gain is counted. One that runs out of steps may have up to 50 meV left. The size correction (after Kumagai and Oba) uses a static permittivity of 13.2 to 14.9 by axis. Of three sites it is on the one that is lowest at a charge of +1, by 0.24 and 0.83 eV in PBEsol. Its other charges were started only there, and on another site its levels may differ.", "Aligned by the mean electrostatic potential, HSE06's valence-band top lies 0.47 eV below r²SCAN's, and its conduction-band bottom 0.10 eV above r²SCAN's, whose gap is 1.68 eV with the supercell's settings. Unless it is said below, a deep level stays put while those edges move, so its depth changes by that edge's shift.", "The level (+1/−1) takes more than one electron at once (negative U), and there the charge 0 lies 0.38 eV higher.", "At a charge of +1, it has 1 La at 2.40 Å and 2 Ba at 2.69 to 2.76 Å, where S had 3 Ag at 2.56 to 2.60 Å, 1 La at 2.89 Å and 2 Ba at 3.19 Å (of which 3 Ag are now 3.57 to 3.69 Å away), and lies 0.9 Å off the site, and 3 Ag atoms have moved 0.5 to 0.7 Å away from the defect's site. At a charge of −1, it has 1 La at 2.37 Å and 2 Ba at 2.59 Å, where S had 3 Ag at 2.56 to 2.60 Å, 1 La at 2.89 Å and 2 Ba at 3.19 Å (of which 3 Ag are now 3.19 to 3.47 Å away), and lies 1.6 Å off the site, and 3 Ag atoms have moved 0.6 to 0.8 Å off their sites.", "At a charge of 0 the defect can capture an electron from the conduction-band bottom, which frees 1.18 eV. The atoms then move, by 4.3 amu^½ Å in mass-weighted distance, and give 0.45 eV to phonons, so the emission peaks at 0.73 eV. Of that relaxation, 0.15 eV is the correction for the cell's size, mostly for the ions' polarisation beyond it. The motion and its forces are only those within the cell. By the forces that set off that motion, the phonons' mean energy is 21 meV, and so the Huang–Rhys factor is 22. That makes the band 0.23 eV wide at half its height in the cold, and 0.37 eV at 300 K. The two states' parabolas cross 0.29 eV up, which is the classical barrier to capture without light. Any error in HSE06's gap passes into these energies. This capture is at the level (0/−1), 1.08 eV above the valence-band top and 1.18 eV below the conduction-band bottom. That isn't among the levels above, since the state at a charge of 0 misses being stable by 0.38 eV where it comes nearest. In that state, with one unpaired electron and 68% of the atoms' spin on five Ag and three S, it has 1 La at 2.41 Å and 2 Ba at 2.66 Å, where S had 3 Ag at 2.56 to 2.60 Å, 1 La at 2.89 Å and 2 Ba at 3.19 Å (of which 3 Ag are now 3.04 to 3.41 Å away), and lies 1.2 Å off the site, and 2 Ag atoms have moved 0.8 Å off their sites. Stiff modes rule the phonons' mean energy, so the Huang–Rhys factor is a lower bound. In our tests in GaN, this method's emission peaks were 0.15 to 0.9 eV too low.", "Much of the conduction-band bottom lies on La, whose 4f levels r²SCAN misplaces, so the defect's levels are less sure than usual."], "on_the_method": {"known_error": "Twenty donors' levels were 0.15 eV from measured ones on average, but the seven deeper than 0.1 eV were 0.4 off and the worst 1.4; formation energies were 0.5 eV off for Schottky and Frenkel pairs, nearly all in halides, and a like calculation of neutral oxygen vacancies was 0.8 eV off."}}, "run_times": {"this_property": ["Our DFT code, r²SCAN single point (14 atoms, 36 k-points): 9 s on 4 vCPUs (AMD EPYC 9R45).", "Our DFT code, HSE06 single point with band energies (14 atoms, 36 k-points, bands at 2 k-points): 2.4 min on 16 vCPUs (AMD EPYC).", "Our DFT code, r²SCAN single point with band energies (14 atoms, 60 k-points, bands at 4 k-points): 10 s on 4 vCPUs (AMD EPYC).", "Our DFT code, r²SCAN DFPT Γ-point phonons, permittivity and Born charges with their ground state (14 atoms, 60 k-points, further k-points of its own for the field's response): 69 s on 16 vCPUs (AMD EPYC).", "pydefect, finite-size charge corrections, 17 runs: 2 to 3 s each on 4 vCPUs, summing to 35 s.", "Its runs, timed or not, include those on the perfect crystal, and any on an element, but not those behind its hull of competing phases."]}}